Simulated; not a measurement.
{"formula": "CaAu2Ga", "space_group": "R-3m", "property": "Bader charges", "method": {"name": "r²SCAN, with Bader's analysis of the density", "program": "our DFT code", "known_error": "In our tests on over 100 crystals, our DFT code's and VASP's mean charges of an element differed by 0.01 e in the median, and by about 0.3 e at most, in perchlorates, where our DFT code's match a calculation with all the electrons."}, "notes": ["A Bader charge is not an oxidation state: in a salt it's usually smaller, and in an alloy it also counts how the atoms share the space.", "Our own script averages the atoms' charges, and gives any maximum of the density on a bond between two like atoms of a non-metal or metalloid to those atoms.", "Electrons between the atoms, as in an electride, count as an atom's unless the density has a maximum there.", "The values leave out spin–orbit coupling."], "caution": "The crystal's structure or ground state is in some doubt; see the notes after the results.", "values": {"mean_charges_e": {"Ca": 1.47, "Au": -0.96, "Ga": 0.45}, "mean_basin_volumes_Å3": {"Ca": 14.0, "Au": 27.5, "Ga": 16.8}}, "structure": {"cell": {"a": 4.491, "c": 14.75}, "sites": [["Ca", "3a", 0, 0, 0], ["Au", "6c", 0, 0, 0.2115], ["Ga", "3b", 0, 0, 0.5]], "relaxed_in": "r²SCAN", "starting_structure": "a calculated one from the Alexandria database"}, "ground_state": {"method": "r²SCAN", "program": "our DFT code", "energy_above_hull_meV_per_atom": 91, "magnetic_order": "none"}, "notes_on_the_results": {"notes": ["The remaining notes are on the crystal's structure and ground state.", "The crystal lies 91 meV per atom above another structure of this formula, one from OQMD in space group Pnma."]}, "run_times": {"this_property": ["Our DFT code, r²SCAN single point with Bader charges (4 atoms, 2,700 k-points): 34 s on 4 vCPUs (Intel Xeon)."]}}